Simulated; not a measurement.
{"formula": "Ti8Al4CO3", "space_group": "P-3m1", "property": "orbital make-up of the electronic states", "method": {"name": "r²SCAN, with Löwdin's projections of the states", "program": "our DFT code", "known_error": "In our tests on 61 crystals, our DFT code and VASP agreed within 0.05 eV on a centre and 1 point on a share nine times in ten, but another choice of orbitals often changes a share by 10 to 60% of itself, and typically moves a centre by 0.1 eV, or by 0.3 for an early metal's d and 0.7 for a metal's p."}, "notes": ["Our DFT code projects the states on free atoms' orbitals, made orthogonal by Löwdin's method, and our own script averages over energy, so counts and shares are approximate.", "A shell's centre is the mean energy of the middle 80% of its filled states, over all its element's atoms, and its marks are the means around their 10% and 90% points. Its count includes its share of the bonds, so a formally empty shell has one too.", "What a shell has below the lowest energy that is counted, as in the 2s bands of N, O and F, is left out, so its count can be short.", "Energies are from the Fermi level, and states are counted down to −12 eV. A shell may have gaps between its marks, so its centre is a mean and needn't be a level. Weight in a distant band can pull a mark far out, and the centre too.", "Densities of states are of both spins, and are converged to about 5%, except beside narrow peaks and in dips. Those at the Fermi level are averaged over about 0.1 eV, so beside a steep edge they take in its tail.", "The rest of the states lies in shells that aren't named, such as most elements' outer s, or in no orbital, as between the atoms. Most metals' empty p shells aren't projected on, so their neighbours' counts and shares take in part of that weight."], "structure": {"cell": {"a": 2.949, "c": 27.817}, "sites": [["Ti", "2d", "1/3", "2/3", 0.0424], ["Ti", "2d", "1/3", "2/3", 0.2039], ["Ti", "2d", "1/3", "2/3", 0.5464], ["Ti", "2d", "1/3", "2/3", 0.7039], ["Al", "2d", "1/3", "2/3", 0.3749], ["Al", "2d", "1/3", "2/3", 0.8747], ["C", "1a", 0, 0, 0], ["O", "1b", 0, 0, 0.5], ["O", "2c", 0, 0, 0.2499]], "relaxed_in": "r²SCAN", "starting_structure": "a calculated one, made by putting other elements into a structure from the Materials Project or the Crystallography Open Database and relaxing it with the learned potential PET-OMat"}, "values": {"filled_shells": {"Ti 3d": {"electrons_per_atom": 2.8, "centre_eV": -2.01, "lower_mark_eV": -6.9, "upper_mark_eV": -0.3}, "Al 3p": {"electrons_per_atom": 2.3, "centre_eV": -2.97, "lower_mark_eV": -6.7, "upper_mark_eV": -1.0}, "C 2p": {"electrons_per_atom": 3.3, "centre_eV": -3.48, "lower_mark_eV": -5.0, "upper_mark_eV": -2.2}, "O 2p": {"electrons_per_atom": 4.9, "centre_eV": -7.44, "lower_mark_eV": -8.4, "upper_mark_eV": -6.2}}, "states_at_the_fermi_level_per_eV_per_atom": 0.55, "mean_states_per_eV_per_atom_in_ranges_from_the_fermi_level": {"−1.5 to 0 eV": 0.64, "−0.3 to 0 eV": 0.62, "0 to 0.3 eV": 0.45, "0 to 1.5 eV": 0.61}, "shares_at_the_fermi_level_percent": {"Ti 3d": 85, "O 2p": 7, "Al 3p": 4, "the rest": 5}, "states_at_the_fermi_level_per_eV_per_atom_of_its_element": {"Ti 3d": 0.94, "Al 3p": 0.083, "C 2p": 0.025, "O 2p": 0.19}}, "ground_state": {"method": "r²SCAN", "program": "our DFT code", "energy_above_hull_meV_per_atom": 73, "magnetic_order": "none"}, "notes_on_the_results": {"notes": ["Within 1.5 eV of the Fermi level the density of states, per eV and atom and averaged over about 0.1 eV, is highest (1.04) at +1.45 eV. Within 1.5 eV of the Fermi level it is lowest (0.30) at +0.50 eV."]}, "run_times": {"this_property": ["Our DFT code, r²SCAN single point with density of states (16 atoms, 588 k-points, 2,028-point k-mesh for the density of states): 25 s on 16 vCPUs (AMD EPYC)."]}}